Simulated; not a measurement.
{"material": "V₃Pd on InGaAs₂(001)", "family": "metallic compounds on III–V and II–VI semiconductors", "design": {"semiconductor": "InGaAs2", "face": "(001)", "contact": "V3Pd"}, "name": "V₃Pd on InGaAs₂(001)", "semiconductor": "InGaAs2", "semiconductor_face": "(001)", "contact": "V3Pd", "contact_structure": "relaxed from COD 1523039", "contact_space_group": "Pm-3n", "spin": "none, so any magnetic order is left out", "terminating_element": null, "segregated_element": null, "method": "Periodic cells of alternating semiconductor and contact, each with two interfaces and its own orientation of the contact, which takes the strain. The learned potential PET-MAD chose each cell's endings and arrangement. Our DFT code then relaxed all but the semiconductor's middle in r²SCAN (PAW, 480 eV). A barrier joins r²SCAN's Fermi level to the bulk's HSE06 band edges through the electrostatic potential in that middle, with spin–orbit coupling in the valence edge. It and the interface energy are means of the cell's two interfaces. The interface energy is against the bulk semiconductor and the strained contact, whose strain energy is the learned potential's, at the chemical potentials given, which are in the middle of any range that is left free, and against the pure element for any added atoms. That with no reservoir has each cell at the potentials that favour it least, of those that the two crystals allow with the difference between the two mixed elements held as given. A relaxation has settled once its forces are under 0.12 eV/Å and the next step promises under 0.03 eV, or once they are under 0.35 eV/Å and two steps have gained under 0.03 eV.", "check_against_measurements": {"summary": "This method failed its comparison with measurements on such contacts. Against 47 published barriers of cleanly laid contacts on III–V crystals, nearly all pure metals and two on an antimony-covered face, it was 0.30 eV off (root mean square), and 0.19 eV too low on average. The difference between two contacts on one crystal was 0.22 eV off, which is worse than the 0.17 eV of predicting none, though the difference between two semiconductors under one metal did beat that. These compounds, the ordered alloys and interface energies are unchecked. So these values are this method's, and aren't known to be a real contact's.", "properties": {}}, "notes": ["with one cell, the barrier is that of the arrangement found, and another search could give a different one", "arsenic's chemical potential is against its layers as r²SCAN relaxed them, which lie much further apart than in grey arsenic", "every interface is clean and at 0 K; the search lets the outer 3 to 4 Å of each crystal mix, which for a reactive metal can take up most or all of the contact, as that may be only 11 Å thick", "the search is short and can miss the lowest arrangement, and the barriers have no image lowering or band bending", "the k-mesh is shifted to leave out the zone's centre, so states at a band's very edge aren't sampled; a negative barrier means that the Fermi level lies in the band, and its size is rough", "VASP supplied the band edges' small steps from the k-mesh to the true extrema, and the spin–orbit shift", "the two mixed elements' chemical potentials differ as the energies of formation of InAs and GaAs do, or as nearly as the contact allows", "InGaAs₂ is an ordered crystal, which stands for the alloy with equal parts"], "caution": "Some of these results are doubtful; see the notes after them.", "electron_barrier_eV": 0.02, "hole_barrier_eV": 0.5, "hse06_band_gap_eV": 0.52, "interface_energy_J_per_m2": 0.43, "interface_energy_with_no_reservoir_J_per_m2": 0.72, "values_are": "means over the cells", "cells_without_a_result": 0, "barrier_standard_error_eV": 0.19, "barrier_standard_error_is": "from the difference between a cell's two interfaces", "chemical_potentials_against_the_elements_eV": {"In": -0.36, "Ga": -0.49, "As": -0.36, "V": -0.09, "Pd": -0.28}, "cells": [{"contact_face": "(110)", "contact_strains_percent": [6.4, 0.3], "area_angstrom2": 103.5, "formula": "As55Ga24In24Pd20V72", "electron_barrier_eV": 0.02, "hole_barrier_eV": 0.5, "interface_energy_J_per_m2": 0.43, "rough_electron_barriers_at_the_semiconductors_upper_and_lower_faces_from_the_field_in_its_middle_eV": [0.21, -0.17], "k_mesh": [4, 2, 1], "largest_force_eV_per_angstrom": 0.103, "relaxation_settled": true, "thickest_mixed_layer_angstrom": 1.3, "contact_atoms": 92, "contact_atoms_over_3.6_angstrom_from_the_semiconductors": 54, "structure_from_the_learned_potential": {"lattice_angstrom": [[8.308, 0.0, 0.0], [0.0, 12.462, 0.0], [3.478, 6.091, 37.413]], "species": ["V", "V", "V", "V", "V", "V", "Pd", "Pd", "Pd", "Pd", "Pd", "Pd", "V", "V", "V", "V", "V", "V", "V", "V", "V", "V", "V", "V", "V", "V", "V", "V", "V", "V", "As", "As", "As", "As", "As", "As", "Pd", "In", "In", "In", "In", "In", "In", "As", "As", "As", "As", "As", "As", "Ga", "Ga", "Ga", "Ga", "Ga", "Ga", "As", "As", "As", "As", "As", "As", "In", "In", "In", "In", "In", "In", "As", "As", "As", "As", "As", "As", "Ga", "Ga", "Ga", "Ga", "Ga", "Ga", "As", "As", "As", "As", "As", "As", "In", "In", "In", "In", "In", "In", "As", "As", "As", "As", "As", "As", "Ga", "Ga", "Ga", "Ga", "Ga", "Ga", "As", "As", "As", "As", "As", "As", "In", "In", "In", "In", "In", "In", "As", "As", "As", "As", "As", "As", "Ga", "Ga", "Ga", "Ga", "Ga", "Ga", "Pd", "As", "As", "As", "As", "As", "As", "As", "V", "V", "V", "V", "V", "V", "V", "V", "V", "V", "V", "V", "V", "V", "V", "V", "V", "V", "Pd", "Pd", "Pd", "Pd", "Pd", "Pd", "V", "V", "V", "V", "V", "V", "V", "V", "V", "V", "V", "V", "V", "V", "V", "V", "V", "V", "Pd", "Pd", "Pd", "Pd", "Pd", "Pd", "V", "V", "V", "V", "V", "V", "V", "V", "V", "V", "V", "V"], "cartesian_positions_angstrom": [[1.333, 11.94, -16.086], [4.1, 7.799, -16.121], [4.148, 4.662, -16.11], [1.368, 8.83, -16.101], [6.907, 0.523, -16.076], [6.877, 3.629, -16.073], [2.056, 6.238, -15.36], [6.193, 6.216, -15.344], [7.6, 10.392, -15.306], [0.649, 2.064, -15.286], [3.394, 10.38, -15.273], [4.852, 2.087, -15.25], [-0.012, 4.655, -14.586], [-0.04, 7.801, -14.593], [2.726, 3.642, -14.544], [5.524, 8.831, -14.549], [2.784, 0.536, -14.498], [5.45, 11.919, -14.491], [-0.036, 12.443, -13.674], [4.124, 6.238, -13.688], [2.713, 8.297, -13.656], [5.534, 4.154, -13.592], [1.362, 10.351, -13.514], [6.906, 2.116, -13.49], [6.849, 6.737, -12.867], [1.401, 5.819, -12.866], [6.87, 9.828, -12.861], [1.37, 2.675, -12.82], [4.091, 1.602, -12.774], [4.099, 10.828, -12.763], [3.369, 4.231, -12.244], [0.534, 8.217, -12.214], [4.836, 8.277, -12.252], [7.719, 4.356, -12.204], [2.087, 0.078, -12.175], [6.122, 12.356, -12.159], [8.202, 1.052, -11.195], [5.971, 2.537, -10.646], [2.09, 10.155, -10.553], [6.256, 6.33, -10.248], [2.02, 6.198, -10.246], [6.26, 10.203, -10.183], [2.091, 2.39, -10.101], [8.121, 2.071, -8.738], [0.116, 10.386, -8.704], [4.094, 10.361, -8.729], [4.235, 2.124, -8.665], [4.142, 6.241, -8.668], [8.295, 6.258, -8.551], [0.013, 0.014, -7.327], [8.275, 4.163, -7.284], [8.344, 8.342, -7.246], [4.166, 12.441, -7.319], [4.146, 4.186, -7.262], [4.165, 8.315, -7.283], [6.244, -0.014, -5.952], [6.216, 4.149, -5.914], [6.243, 8.325, -5.927], [2.086, 12.477, -5.954], [2.057, 4.137, -5.933], [2.107, 8.314, -5.908], [6.231, 10.385, -4.323], [6.231, 2.077, -4.323], [6.231, 6.231, -4.323], [2.077, 10.385, -4.323], [2.077, 2.077, -4.323], [2.077, 6.231, -4.323], [0.0, 10.385, -2.726], [8.308, 2.077, -2.726], [8.308, 6.231, -2.726], [4.154, 10.385, -2.726], [4.154, 2.077, -2.726], [4.154, 6.231, -2.726], [0.0, 0.0, -1.363], [8.308, 4.154, -1.363], [8.308, 8.308, -1.363], [4.154, 12.462, -1.363], [4.154, 4.154, -1.363], [4.154, 8.308, -1.363], [6.231, 0.0, 0.0], [6.231, 4.154, 0.0], [6.231, 8.308, 0.0], [2.077, 12.462, 0.0], [2.077, 4.154, 0.0], [2.077, 8.308, 0.0], [6.231, 10.385, 1.597], [6.231, 2.077, 1.597], [6.231, 6.231, 1.597], [2.077, 10.385, 1.597], [2.077, 2.077, 1.597], [2.077, 6.231, 1.597], [0.0, 10.385, 3.195], [8.308, 2.077, 3.195], [8.308, 6.231, 3.195], [4.154, 10.385, 3.195], [4.154, 2.077, 3.195], [4.154, 6.231, 3.195], [0.0, 0.0, 4.557], [8.308, 4.154, 4.557], [8.308, 8.308, 4.557], [4.154, 12.462, 4.557], [4.154, 4.154, 4.557], [4.154, 8.308, 4.557], [6.242, 0.038, 5.945], [6.249, 4.18, 5.904], [6.22, 8.315, 5.888], [2.093, 12.422, 5.908], [2.061, 4.113, 5.946], [2.064, 8.305, 5.962], [6.164, 6.259, 7.489], [6.179, 10.374, 7.483], [6.352, 2.16, 7.545], [1.92, 6.196, 7.542], [2.138, 1.996, 7.533], [2.142, 10.398, 7.582], [4.063, 6.109, 9.029], [8.266, 10.48, 9.04], [4.279, 1.912, 9.088], [8.139, 6.397, 9.22], [0.126, 2.195, 9.232], [4.215, 10.238, 9.248], [3.821, 3.987, 10.361], [7.815, 0.043, 10.453], [0.085, 8.526, 10.519], [3.973, 8.08, 10.544], [4.72, 12.319, 10.646], [7.679, 4.556, 10.878], [1.541, 3.095, 11.276], [2.158, 0.487, 11.48], [5.428, 6.194, 12.466], [6.937, 10.1, 12.468], [1.451, 6.174, 12.474], [2.675, 10.083, 12.499], [4.458, 2.078, 12.574], [8.03, 1.994, 12.624], [6.307, 0.119, 12.783], [6.217, 3.836, 12.935], [3.441, 4.476, 12.943], [0.664, 8.617, 13.008], [0.606, 11.774, 12.996], [3.444, 7.682, 13.018], [3.493, 12.317, 13.604], [2.128, 1.924, 13.735], [0.692, 4.072, 13.793], [7.595, 6.083, 13.875], [4.82, 10.228, 13.88], [6.195, 8.147, 13.932], [4.813, 5.57, 14.797], [7.614, 10.728, 14.79], [2.09, 6.58, 14.823], [2.014, 9.73, 14.831], [7.601, 1.339, 14.888], [4.875, 2.498, 14.898], [5.491, 12.298, 15.455], [1.43, 12.336, 15.46], [2.742, 3.987, 15.502], [6.953, 4.029, 15.521], [8.281, 8.127, 15.553], [4.13, 8.174, 15.557], [3.444, 1.4, 16.3], [3.464, 10.749, 16.317], [0.674, 5.57, 16.34], [0.701, 2.459, 16.329], [6.217, 6.588, 16.36], [6.206, 9.729, 16.343], [3.444, 6.075, 17.174], [6.227, 1.93, 17.16], [0.686, 10.244, 17.156], [4.837, 4.022, 17.214], [7.616, 12.309, 17.176], [2.057, 8.155, 17.236], [4.832, 8.66, 18.036], [7.606, 4.521, 18.029], [2.081, 0.368, 17.979], [7.597, 7.661, 18.041], [2.054, 3.507, 17.999], [4.843, 11.821, 17.985], [5.524, 6.091, 18.849], [-0.006, 1.94, 18.809], [2.756, 10.25, 18.819], [1.369, 6.082, 18.847], [4.14, 1.94, 18.809], [6.914, 10.238, 18.821], [3.44, 7.664, 19.637], [6.216, 3.507, 19.625], [0.665, 11.818, 19.593], [3.457, 4.524, 19.633], [6.225, 0.36, 19.589], [0.693, 8.667, 19.641], [0.673, 4.015, 20.455], [3.446, 12.322, 20.409], [6.23, 8.16, 20.462], [2.063, 1.932, 20.459], [4.832, 10.238, 20.466], [7.604, 6.093, 20.505]]}, "structure_relaxed_in_r2scan": {"lattice_angstrom": [[8.308, 0.0, 0.0], [0.0, 12.462, 0.0], [3.509, 6.082, 37.422]], "species": ["V", "V", "V", "V", "V", "V", "Pd", "Pd", "Pd", "Pd", "Pd", "Pd", "V", "V", "V", "V", "V", "V", "V", "V", "V", "V", "V", "V", "V", "V", "V", "V", "V", "V", "As", "As", "As", "As", "As", "As", "Pd", "In", "In", "In", "In", "In", "In", "As", "As", "As", "As", "As", "As", "Ga", "Ga", "Ga", "Ga", "Ga", "Ga", "As", "As", "As", "As", "As", "As", "In", "In", "In", "In", "In", "In", "As", "As", "As", "As", "As", "As", "Ga", "Ga", "Ga", "Ga", "Ga", "Ga", "As", "As", "As", "As", "As", "As", "In", "In", "In", "In", "In", "In", "As", "As", "As", "As", "As", "As", "Ga", "Ga", "Ga", "Ga", "Ga", "Ga", "As", "As", "As", "As", "As", "As", "In", "In", "In", "In", "In", "In", "As", "As", "As", "As", "As", "As", "Ga", "Ga", "Ga", "Ga", "Ga", "Ga", "Pd", "As", "As", "As", "As", "As", "As", "As", "V", "V", "V", "V", "V", "V", "V", "V", "V", "V", "V", "V", "V", "V", "V", "V", "V", "V", "Pd", "Pd", "Pd", "Pd", "Pd", "Pd", "V", "V", "V", "V", "V", "V", "V", "V", "V", "V", "V", "V", "V", "V", "V", "V", "V", "V", "Pd", "Pd", "Pd", "Pd", "Pd", "Pd", "V", "V", "V", "V", "V", "V", "V", "V", "V", "V", "V", "V"], "cartesian_positions_angstrom": [[1.318, 11.941, -16.091], [4.064, 7.811, -16.135], [4.141, 4.639, -16.115], [1.34, 8.844, -16.103], [6.877, 0.518, -16.073], [6.856, 3.617, -16.068], [2.03, 6.25, -15.364], [6.186, 6.201, -15.35], [7.558, 10.376, -15.317], [0.642, 2.074, -15.311], [3.389, 10.38, -15.311], [4.815, 2.085, -15.267], [-0.035, 4.658, -14.538], [-0.052, 7.786, -14.566], [2.699, 3.657, -14.515], [5.485, 8.808, -14.544], [2.741, 0.535, -14.477], [5.442, 11.934, -14.495], [-0.062, 12.447, -13.733], [4.113, 6.242, -13.717], [2.678, 8.325, -13.616], [5.498, 4.145, -13.539], [1.334, 10.333, -13.542], [6.896, 2.137, -13.505], [6.815, 6.72, -12.875], [1.36, 5.889, -12.872], [6.769, 9.831, -12.888], [1.365, 2.634, -12.854], [4.017, 1.604, -12.804], [4.059, 10.739, -12.801], [3.323, 4.28, -12.212], [0.47, 8.286, -12.178], [4.791, 8.237, -12.22], [7.703, 4.351, -12.148], [2.034, 0.019, -12.172], [6.08, 12.368, -12.167], [8.159, 1.004, -11.183], [5.949, 2.502, -10.691], [2.147, 10.173, -10.536], [6.267, 6.332, -10.247], [2.032, 6.235, -10.262], [6.352, 10.256, -10.207], [2.095, 2.305, -10.155], [8.122, 2.076, -8.744], [0.176, 10.392, -8.684], [4.166, 10.358, -8.733], [4.229, 2.108, -8.677], [4.147, 6.238, -8.665], [8.307, 6.258, -8.554], [0.043, 0.032, -7.327], [8.281, 4.152, -7.295], [8.366, 8.345, -7.248], [4.197, 12.428, -7.324], [4.141, 4.174, -7.275], [4.188, 8.319, -7.293], [6.266, -0.014, -5.945], [6.215, 4.151, -5.919], [6.26, 8.323, -5.924], [2.114, 12.478, -5.949], [2.056, 4.14, -5.931], [2.128, 8.312, -5.908], [6.231, 10.385, -4.323], [6.231, 2.077, -4.323], [6.231, 6.231, -4.323], [2.077, 10.385, -4.323], [2.077, 2.077, -4.323], [2.077, 6.231, -4.323], [0.0, 10.385, -2.726], [8.308, 2.077, -2.726], [8.308, 6.231, -2.726], [4.154, 10.385, -2.726], [4.154, 2.077, -2.726], [4.154, 6.231, -2.726], [0.0, 0.0, -1.363], [8.308, 4.154, -1.363], [8.308, 8.308, -1.363], [4.154, 12.462, -1.363], [4.154, 4.154, -1.363], [4.154, 8.308, -1.363], [6.231, 0.0, 0.0], [6.231, 4.154, 0.0], [6.231, 8.308, 0.0], [2.077, 12.462, 0.0], [2.077, 4.154, 0.0], [2.077, 8.308, 0.0], [6.231, 10.385, 1.597], [6.231, 2.077, 1.597], [6.231, 6.231, 1.597], [2.077, 10.385, 1.597], [2.077, 2.077, 1.597], [2.077, 6.231, 1.597], [0.0, 10.385, 3.195], [8.308, 2.077, 3.195], [8.308, 6.231, 3.195], [4.154, 10.385, 3.195], [4.154, 2.077, 3.195], [4.154, 6.231, 3.195], [0.0, 0.0, 4.557], [8.308, 4.154, 4.557], [8.308, 8.308, 4.557], [4.154, 12.462, 4.557], [4.154, 4.154, 4.557], [4.154, 8.308, 4.557], [6.237, 0.022, 5.931], [6.238, 4.181, 5.894], [6.222, 8.325, 5.885], [2.086, 12.446, 5.917], [2.064, 4.112, 5.938], [2.062, 8.315, 5.957], [6.179, 6.264, 7.479], [6.174, 10.371, 7.502], [6.318, 2.141, 7.514], [1.936, 6.197, 7.528], [2.129, 2.019, 7.568], [2.12, 10.414, 7.584], [4.078, 6.152, 9.023], [8.256, 10.476, 9.07], [4.268, 1.968, 9.114], [8.159, 6.318, 9.198], [0.065, 2.189, 9.213], [4.194, 10.303, 9.25], [3.856, 4.066, 10.402], [7.783, 0.056, 10.479], [0.116, 8.457, 10.499], [3.928, 8.128, 10.535], [4.706, 12.382, 10.663], [7.637, 4.361, 10.717], [1.592, 3.123, 11.29], [2.153, 0.487, 11.521], [5.425, 6.196, 12.486], [6.931, 10.096, 12.486], [1.454, 6.144, 12.471], [2.65, 10.098, 12.502], [4.458, 2.13, 12.636], [8.069, 2.038, 12.633], [6.326, 0.161, 12.803], [6.252, 3.832, 12.889], [3.435, 4.496, 12.974], [0.663, 8.582, 12.99], [0.598, 11.727, 13.022], [3.431, 7.698, 13.018], [3.524, 12.322, 13.603], [2.145, 1.947, 13.718], [0.7, 4.087, 13.84], [7.601, 6.086, 13.833], [4.806, 10.209, 13.848], [6.217, 8.139, 13.93], [4.806, 5.595, 14.814], [7.617, 10.714, 14.799], [2.099, 6.547, 14.82], [2.019, 9.732, 14.835], [7.571, 1.373, 14.87], [4.982, 2.4, 14.923], [5.501, 12.223, 15.478], [1.406, 12.345, 15.471], [2.785, 3.949, 15.517], [6.946, 4.088, 15.52], [8.302, 8.091, 15.553], [4.126, 8.194, 15.561], [3.429, 1.352, 16.31], [3.445, 10.779, 16.341], [0.716, 5.543, 16.378], [0.721, 2.466, 16.352], [6.226, 6.595, 16.378], [6.215, 9.698, 16.361], [3.447, 6.091, 17.168], [6.236, 1.943, 17.135], [0.699, 10.216, 17.139], [4.839, 4.026, 17.211], [7.631, 12.302, 17.163], [2.071, 8.159, 17.238], [4.829, 8.649, 18.045], [7.604, 4.497, 18.027], [2.069, 0.356, 18.009], [7.626, 7.66, 18.043], [2.08, 3.499, 18.018], [4.86, 11.826, 17.998], [5.538, 6.095, 18.854], [-0.007, 1.924, 18.81], [2.758, 10.244, 18.838], [1.377, 6.07, 18.858], [4.151, 1.922, 18.809], [6.921, 10.231, 18.825], [3.454, 7.663, 19.632], [6.224, 3.502, 19.606], [0.688, 11.812, 19.602], [3.466, 4.495, 19.627], [6.227, 0.344, 19.588], [0.69, 8.655, 19.639], [0.68, 4.013, 20.457], [3.463, 12.311, 20.427], [6.237, 8.158, 20.478], [2.072, 1.909, 20.476], [4.834, 10.252, 20.49], [7.611, 6.08, 20.522]]}}], "notes_on_the_results": {"notes": ["in cell 1 the two interfaces together are rich in the semiconductor's anions, as the search could choose among a face's endings and add atoms; a real contact with fewer to draw on could have another barrier", "at electron barriers under 0.17 eV the Fermi level is inside r²SCAN's own conduction band, whose electrons may hold the barrier up", "the search could add or remove atoms at the chemical potentials given, as if from a reservoir, and the interface energy includes what that gained; had the two crystals been their only source, with pure elements left over or the alloy's proportions shifted, the same cells would give 0.72 J/m², or less if those elements reacted in turn", "along (001) this ordered alloy is a stack of pure planes, and the search tried only three of each face's four endings, so which parent compound's layer meets the contact, and a surplus of up to a plane, may come from that limit or from only a slight preference", "the calculated gap is 0.2 to 0.4 eV narrower than the measured one"]}, "run_times": ["structure search with the learned potential PET-MAD, 2 runs (165 to 195 atoms): 1,011 to 1,079 s each on 16 vCPUs (AMD EPYC, Intel Xeon).", "r²SCAN relaxation in our DFT code (195 atoms): 505 s on 60 vCPUs (AMD EPYC).", "r²SCAN single point in our DFT code (195 atoms): 839 s on 60 vCPUs (AMD EPYC)."]}